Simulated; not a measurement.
{"formula": "Ba2Mg3In5", "space_group": "P-4m2", "property": "electric field gradients and quadrupole couplings", "method": {"name": "r²SCAN", "program": "dft", "known_error": "In our tests on 74 crystals, 83 quadrupole couplings of various elements lay typically 10% from the measured ones, and within 25% four times in five, though small ones can be far off."}, "notes": ["The gradients are for atoms at rest. Vzz is the tensor's principal value of largest size. A coupling is the size of eQVzz/h, for the isotope's tabulated quadrupole moment Q (Stone, IAEA, INDC(NDS)-0833, 2021). A site's number counts its element's sites in the structure's order.", "Spin–orbit coupling is left out, which can move the gradients at and beside In. In our tests it moved some heavy elements' by next to nothing, and Bi's in Bi₂Se₃ by over half."], "caution": "Some of these results are doubtful; see the notes after them.", "structure": {"cell": {"a": 4.889, "c": 12.615}, "sites": [["Ba", "2g", 0, 0.5, 0.2613], ["Mg", "1a", 0, 0, 0], ["Mg", "2g", 0, 0.5, 0.8656], ["In", "1b", 0.5, 0.5, 0], ["In", "1c", 0.5, 0.5, 0.5], ["In", "1d", 0, 0, 0.5], ["In", "2g", 0, 0.5, 0.638]], "relaxed_in": "r²SCAN", "starting_structure": "a calculated one from the Alexandria database"}, "values": {"sites": {"Ba": {"Vzz_1e21_V_per_m2": 2.5, "asymmetry": 0.99, "isotope": "137Ba", "quadrupole_coupling_size_MHz": 14.3, "highest_NQR_line_MHz": 8.23}, "Mg1": {"Vzz_1e21_V_per_m2": -0.68, "asymmetry": 0.0, "isotope": "25Mg", "quadrupole_coupling_size_MHz": 3.28, "highest_NQR_line_MHz": 0.984}, "Mg2": {"Vzz_1e21_V_per_m2": -0.5, "asymmetry": 0.81, "isotope": "25Mg", "quadrupole_coupling_size_MHz": 2.41, "highest_NQR_line_MHz": 0.658}, "In1": {"Vzz_1e21_V_per_m2": -6.63, "asymmetry": 0.0, "Vzz_axis": "along c", "isotope": "115In", "quadrupole_coupling_size_MHz": 124, "highest_NQR_line_MHz": 20.6}, "In2": {"Vzz_1e21_V_per_m2": -9.14, "asymmetry": 0.0, "Vzz_axis": "along c", "isotope": "115In", "quadrupole_coupling_size_MHz": 171, "highest_NQR_line_MHz": 28.4}, "In3": {"Vzz_1e21_V_per_m2": -8.52, "asymmetry": 0.0, "Vzz_axis": "along c", "isotope": "115In", "quadrupole_coupling_size_MHz": 159, "highest_NQR_line_MHz": 26.5}, "In4": {"Vzz_1e21_V_per_m2": -4.05, "asymmetry": 0.0, "Vzz_axis": "along c (towards a neighbouring Mg)", "isotope": "115In", "quadrupole_coupling_size_MHz": 75.6, "highest_NQR_line_MHz": 12.6}}}, "ground_state": {"method": "r²SCAN", "program": "dft", "energy_above_hull_meV_per_atom": 94, "magnetic_order": "none"}, "notes_on_the_results": {"notes": ["At In4, a coarser mesh of k-points changes the gradient by 5%.", "By Löwdin's projections, In1's p orbital along the axis of Vzz holds 1.10 electrons, and the two across it 1.09 each on average; In2's p orbital along the axis of Vzz holds 0.74 electrons, and the two across it 0.60 each on average; In3's p orbital along the axis of Vzz holds 0.73 electrons, and the two across it 0.60 each on average. These counts move charge from anions to cations, so they compare only between sites with like neighbours, and to about 0.03 electron. In our tests an imbalance of under 0.2 electron followed the gradient poorly.", "At Ba, Mg1 and Mg2, a coarser mesh of k-points may change the gradient by up to a quarter, or by 0.04 × 10²¹ V/m² where it is small.", "Where the asymmetry is near 1, Vzz's sign and axis say little.", "The remaining notes are on the crystal's structure and ground state.", "The crystal lies 94 meV per atom above another structure of this formula, one built by analogy with a form of Sr₂Mg₃In₅, in space group P-4m2 too but with its atoms arranged differently."]}, "run_times": {"this_property": ["r²SCAN single point with electric field gradients, 2 runs (10 atoms): 19 s (648 k-points) and 24 s (1,296 k-points) on 16 vCPUs (Intel Xeon).", "r²SCAN single point (10 atoms, 294 k-points): 59 s on 4 vCPUs (Intel Xeon).", "Together these used 15 vCPU-minutes."]}}